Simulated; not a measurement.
{"conductor": "Mo (bcc)", "grain_boundary": "asymmetric 61.9° boundary (1 -5 5)/(-7 -1 1) (Σ17)", "guest": "C", "series": ["C at the asymmetric 61.9° boundary (1 -5 5)/(-7 -1 1) (Σ17) of Mo (bcc)", "2.82 guests per nm² at the asymmetric 61.9° boundary (1 -5 5)/(-7 -1 1) (Σ17) of Mo (bcc)"], "method_of_the_energies": "Plane-wave PAW DFT in our DFT code, at 0 K, without vibrations or spin–orbit coupling. The periodic cell has 282 atoms, and two boundaries about 15 Å apart, which an inversion makes alike. r²SCAN relaxed its atoms (to 0.015 eV/Å, on a coarser mesh, and without the program's test for saddles) and its third vector. The energies are single points on a mesh of 14 k-points in the whole zone, in a single layer along the normal, with a Gaussian smearing of 0.15 eV extrapolated to none, and with the search for lower electronic states on. Those in PBEsol and RPBE are on r²SCAN's structures, scaled evenly to each method's own bulk volume. The plane waves fade out smoothly around 540 eV in r²SCAN, 510 eV in PBEsol and 510 eV in RPBE. The segregation energy is the mean cost of moving a guest to the boundary from the perfect crystal, so a negative one favours the boundary. In the perfect crystal the guest has the lowest of 2 forms that r²SCAN relaxed, in holes that a learned potential proposed or in an atom's place. That cell is fixed, and has 144 sites and 64 k-points. Any of the host's atoms that are gained or lost count at the bulk's energy. The clean boundary has the same cutoffs and k-points.", "method_of_the_resistance": "Landauer transmission at zero bias between two semi-infinite perfect crystals, from plane-wave PAW DFT in our DFT code, in r²SCAN, PBEsol and LAK (the meta-GGA of Lebeda, Aschebrock and Kümmel), all on one structure. The junction's potential comes from a slab of 414 atoms, with about 15 Å or more of each crystal, k-points that span 38 Å or more, a Gaussian smearing of 0.1 eV and no search for lower electronic states. Each crystal's potential comes from a bulk run of its own. The plane waves fade out smoothly around 540 eV in r²SCAN, 510 eV in PBEsol and 570 eV in LAK. The conductance per area, G, is averaged over the electrons' energies at 300 K, with the atoms at rest, and is summed over 38 inequivalent k-points in r²SCAN, on a fixed mesh of 12×6. With G₁ and G₂ the perfect crystals' ballistic conductances, the specific resistance is 1/G − (1/G₁ + 1/G₂)/2, a formula that takes the arriving electrons' directions to be randomised. 1 fΩ m² is 10⁻¹⁵ Ω m². The junction is one boundary of the periodic cell, cut midway to the next on each side, and not relaxed again. The program's second, refined self-consistent run was left out.", "structure_found_by": "The clean boundary is the lowest that r²SCAN relaxed after a search on learned potentials. Each of its repeats was given 4 guests. 2 independent searches, and one more from their best, made 4,701 trials on the learned NEP89 and PET-MAD-XS, many with annealing, that varied the guests' places and the host's atoms. The learned PET-MAD ranked the best, and another learned potential annealed the lowest again. r²SCAN relaxed 9 candidates, and this is the lowest that ended soundly, as the relaxation's mesh ranked them. No larger repeat was tried, and the search kept the boundary to a layer about 10 Å thick. The host could rebuild, so the added resistance includes any change of the host's own form, and the segregation energy any gain that the clean boundary's search had missed.", "tests": "For three lone O and C atoms at such boundaries in Ru and Cu, finer meshes at the boundary changed the segregation energy by at most 0.025 eV (2.5%). A finer sum over k-points, with 15 Å of each crystal in place of 11, changed the added resistance by at most 3% of itself. Thicker grains weren't tested with a guest. Without one, grains about 1.7 times as thick changed the resistance by 7% in MoSi2, by 4% in Cu and by under 2% in seven other conductors. On 15 ordered grain boundaries in 11 conductors, 25 Å of each crystal in the slab changed the resistance by at most 0.5%. As a second code, SIESTA with TBtrans repeated 21 of our smaller general boundaries and faults in PBEsol, on the same structures and by the same formula. Of those, 9 had guests, and all were drawn at random. Our DFT code's whole resistance differed from SIESTA's by a median 0.9%, and by at most 19%.", "lab_check": "We found no usable measurement of what a known amount of an impurity adds to a boundary's resistance. On elemental metals' clean boundaries this method missed its lab check, as in earlier studies, since real polycrystals resisted up to several times as much. These energies haven't been compared with measurements.", "geometry": {"chosen": "At random, from the boundaries with unlike planes on the two sides that fit a small periodic cell, are turned by over 15° and lie over 10° from a symmetric one, leaving out those near Σ3 to Σ11. It stands for a general boundary, but isn't a draw from a real film's.", "lower grain": {"plane": "(1 -5 5)", "along_x": "[0 -1 -1]"}, "upper grain": {"plane": "(-7 -1 1)", "along_x": "[0 -1 -1]"}, "disorientation_deg": 61.9, "that_smallest_equivalent_rotation's_axis_from_the_boundary's_normal_deg": 37, "sigma": 17, "largest_strain_of_either_grain_in_the_plane_percent": 0.0, "r²SCAN_lattice_constants_A": [3.151, 3.151, 3.151]}, "guests_per_nm2": 2.82, "segregation_energy_eV": {"r²SCAN": -2.28, "PBEsol": -2.32, "RPBE": -2.07}, "resistance": {"r²SCAN": {"specific_resistance_fOhm_m2": 1.11, "conductance_per_fOhm_m2": 0.5153, "perfect_crystal's_ballistic_conductance_per_fOhm_m2": {"lower grain": 1.17, "upper grain": 1.24}, "percent_of_channels_reflected": {"lower grain": 55.9, "upper grain": 58.3}, "percent_that_must_reflect_for_want_of_a_channel_at_the_same_wavevector_of_this_cell": {"lower grain": 4.0, "upper grain": 9.0}, "change_in_the_resistance_on_every_other_k_point_percent": -0.1}, "PBEsol": {"specific_resistance_fOhm_m2": 1.05, "conductance_per_fOhm_m2": 0.5386, "perfect_crystal's_ballistic_conductance_per_fOhm_m2": {"lower grain": 1.21, "upper grain": 1.28}, "percent_of_channels_reflected": {"lower grain": 55.6, "upper grain": 57.8}, "percent_that_must_reflect_for_want_of_a_channel_at_the_same_wavevector_of_this_cell": {"lower grain": 4.0, "upper grain": 9.0}, "change_in_the_resistance_on_every_other_k_point_percent": -0.1}, "LAK": {"specific_resistance_fOhm_m2": 1.19, "conductance_per_fOhm_m2": 0.489, "perfect_crystal's_ballistic_conductance_per_fOhm_m2": {"lower grain": 1.13, "upper grain": 1.2}, "percent_of_channels_reflected": {"lower grain": 56.7, "upper grain": 59.2}, "percent_that_must_reflect_for_want_of_a_channel_at_the_same_wavevector_of_this_cell": {"lower grain": 4.0, "upper grain": 10.0}, "change_in_the_resistance_on_every_other_k_point_percent": 0.7}}, "its_range_across_methods_as_percent_of_their_mean": 11.9, "resistivity_that_one_such_boundary_across_a_line_every_10_nm_would_add_uOhm_cm": {"r²SCAN": 11.1, "PBEsol": 10.5, "LAK": 11.9}, "the_clean_boundary": {"r²SCAN_energy_J_m2": 1.98, "specific_resistance_fOhm_m2": {"r²SCAN": 0.952, "PBEsol": 0.899, "LAK": 1.02}}, "added_resistance": {"fOhm_m2": {"r²SCAN": 0.157, "PBEsol": 0.154, "LAK": 0.161}, "as_percent_of_the_clean": {"r²SCAN": 16.5, "PBEsol": 17.1, "LAK": 15.7}, "agreement": "Every method has the resistance rise.", "fOhm_m2_on_every_other_k_point": {"r²SCAN": 0.155, "PBEsol": 0.155, "LAK": 0.155}}, "the_boundary": {"about": "In r²SCAN, against the perfect crystal with as many atoms. An atom is disturbed if its dozen or so nearest neighbours lie, as a root mean square, over 0.27 Å from their places on either side. Those counts, the distances and the holes are of the host's atoms alone. A guest's neighbours reach to 1.25 times its shortest bond to another element, allowing for the atoms' sizes.", "guests": [{"height_over_the_boundary's_plane_A": 0.7, "neighbours_A": [["Mo", 2.26], ["Mo", 2.26], ["Mo", 2.26], ["Mo", 2.29], ["Mo", 2.35], ["Mo", 2.36], ["Mo", 2.37], ["Mo", 2.39]], "Voronoi_volume_A3": 10.6, "Bader_charge_e": -1.52}, {"height_over_the_boundary's_plane_A": 0.4, "neighbours_A": [["Mo", 2.11], ["Mo", 2.13], ["Mo", 2.17], ["Mo", 2.18], ["Mo", 2.23], ["Mo", 2.24]], "Voronoi_volume_A3": 10.7, "Bader_charge_e": -1.57}, {"height_over_the_boundary's_plane_A": 0.4, "neighbours_A": [["Mo", 2.11], ["Mo", 2.13], ["Mo", 2.17], ["Mo", 2.18], ["Mo", 2.23], ["Mo", 2.24]], "Voronoi_volume_A3": 10.7, "Bader_charge_e": -1.57}, {"height_over_the_boundary's_plane_A": 0.7, "neighbours_A": [["Mo", 2.26], ["Mo", 2.26], ["Mo", 2.26], ["Mo", 2.29], ["Mo", 2.35], ["Mo", 2.36], ["Mo", 2.37], ["Mo", 2.39]], "Voronoi_volume_A3": 10.6, "Bader_charge_e": -1.52}], "the_guest_in_the_bulk": {"sort": "an added atom", "neighbours_A": [["Mo", 1.95], ["Mo", 1.95], ["Mo", 2.18], ["Mo", 2.18], ["Mo", 2.18], ["Mo", 2.18]], "Voronoi_volume_A3": 9.2, "Bader_charge_e": -1.56}, "with_the_guests": {"repeat's_area_A2": 141.8, "excess_volume_A3_per_A2": 0.31, "disturbed_atoms_per_nm2": 29.6, "thickness_of_their_layer_A": 5.3, "change_in_pairs_within_3.8_A_per_nm2": {"Mo–Mo": -8.5}, "shortest_distances_A": {"Mo–Mo": {"here": 2.41, "in_the_bulk": 2.73}}, "roomiest_hole's_distance_to_its_atoms_A": {"here": 2.28, "in_the_bulk": 1.76}}, "clean": {"repeat's_area_A2": 141.8, "excess_volume_A3_per_A2": 0.24, "disturbed_atoms_per_nm2": 29.6, "thickness_of_their_layer_A": 5.2, "change_in_pairs_within_3.8_A_per_nm2": {"Mo–Mo": -5.6}, "shortest_distances_A": {"Mo–Mo": {"here": 2.39, "in_the_bulk": 2.73}}, "roomiest_hole's_distance_to_its_atoms_A": {"here": 2.19, "in_the_bulk": 1.76}}}, "structure": {"repeat_in_the_plane_A": [[8.9117, 0.0, 0.0], [2.2279, 15.9106, 0.0]], "lower_crystal": {"fills_the_heights_below_A": -0.11, "vectors_A": [[-4.4558, 0.0, 0.0], [-2.2279, -15.9106, 0.0], [2.2279, 1.5599, 0.2206]], "atoms_A": [["Mo", 7.798, 7.955, 0.0]]}, "atoms_between_A": [["Mo", 7.798, 7.955, 0.0], ["Mo", 3.342, 7.955, 0.0], ["Mo", 5.576, 9.52, 0.182], ["Mo", 10.032, 9.52, 0.182], ["Mo", 3.352, 11.079, 0.378], ["Mo", 7.808, 11.079, 0.378], ["Mo", 5.587, 12.642, 0.587], ["Mo", 10.043, 12.642, 0.587], ["Mo", 7.814, 14.205, 0.827], ["Mo", 3.358, 14.205, 0.827], ["Mo", 10.033, 15.768, 1.099], ["Mo", 5.577, 15.768, 1.099], ["Mo", 1.108, 1.414, 1.375], ["Mo", 5.564, 1.414, 1.375], ["Mo", 7.784, 2.96, 1.631], ["Mo", 3.328, 2.96, 1.631], ["Mo", 5.554, 4.514, 1.846], ["Mo", 1.098, 4.514, 1.846], ["Mo", 7.78, 6.073, 2.023], ["Mo", 3.324, 6.073, 2.023], ["Mo", 5.55, 7.638, 2.207], ["Mo", 1.094, 7.638, 2.207], ["Mo", 7.789, 9.195, 2.403], ["Mo", 3.333, 9.195, 2.403], ["Mo", 5.575, 10.757, 2.579], ["Mo", 10.031, 10.757, 2.579], ["Mo", 3.37, 12.328, 2.773], ["Mo", 7.826, 12.328, 2.773], ["Mo", 10.067, 13.907, 3.008], ["Mo", 5.611, 13.907, 3.008], ["Mo", 3.37, 15.478, 3.288], ["Mo", 7.826, 15.478, 3.288], ["Mo", 7.799, 1.121, 3.591], ["Mo", 3.343, 1.121, 3.591], ["Mo", 5.554, 2.656, 3.888], ["Mo", 1.099, 2.656, 3.888], ["Mo", 3.319, 4.179, 4.068], ["Mo", 7.775, 4.179, 4.068], ["Mo", 5.537, 5.761, 4.23], ["Mo", 1.081, 5.761, 4.23], ["Mo", 3.297, 7.349, 4.398], ["Mo", 7.753, 7.349, 4.398], ["Mo", 5.533, 8.894, 4.633], ["Mo", 9.989, 8.894, 4.633], ["Mo", 7.796, 10.441, 4.777], ["Mo", 3.34, 10.441, 4.777], ["Mo", 5.626, 12.001, 4.94], ["Mo", 10.082, 12.001, 4.94], ["Mo", 7.889, 13.593, 5.135], ["Mo", 3.433, 13.593, 5.135], ["Mo", 10.092, 15.171, 5.457], ["Mo", 5.636, 15.171, 5.457], ["Mo", 1.116, 0.817, 5.816], ["Mo", 5.572, 0.817, 5.816], ["Mo", 7.761, 2.306, 6.216], ["Mo", 3.305, 2.306, 6.216], ["Mo", 3.293, 5.399, 6.263], ["Mo", 7.749, 5.399, 6.263], ["Mo", 1.005, 7.029, 6.611], ["Mo", 5.461, 7.029, 6.611], ["Mo", 5.515, 3.871, 6.621], ["Mo", 1.059, 3.871, 6.621], ["Mo", 3.228, 8.642, 6.897], ["Mo", 7.684, 8.642, 6.897], ["Mo", 5.523, 10.2, 7.041], ["Mo", 9.979, 10.2, 7.041], ["Mo", 3.45, 11.782, 7.08], ["Mo", 7.906, 11.782, 7.08], ["Mo", 5.754, 13.272, 7.261], ["Mo", 10.21, 13.272, 7.261], ["Mo", 3.478, 14.661, 7.568], ["Mo", 7.934, 14.661, 7.568], ["Mo", 3.313, 0.276, 8.012], ["Mo", 7.769, 0.276, 8.012], ["Mo", 3.083, 6.384, 8.453], ["Mo", 7.539, 6.384, 8.453], ["Mo", 5.432, 1.641, 8.587], ["Mo", 0.976, 1.641, 8.587], ["C", 5.373, 3.75, 8.742], ["C", 0.917, 3.75, 8.742], ["Mo", 5.301, 8.355, 8.883], ["Mo", 9.757, 8.355, 8.883], ["Mo", 7.606, 3.638, 8.904], ["Mo", 3.15, 3.638, 8.904], ["C", 2.847, 12.859, 9.004], ["C", 7.303, 12.859, 9.004], ["Mo", 7.413, 10.521, 9.259], ["Mo", 2.957, 10.521, 9.259], ["Mo", 9.477, 12.674, 9.588], ["Mo", 5.021, 12.674, 9.588], ["Mo", 0.837, 5.708, 9.699], ["Mo", 5.293, 5.708, 9.699], ["Mo", 2.874, 14.859, 10.061], ["Mo", 7.33, 14.859, 10.061], ["Mo", 7.469, 8.022, 10.35], ["Mo", 3.013, 8.022, 10.35], ["Mo", 3.04, 1.203, 10.452], ["Mo", 7.496, 1.203, 10.452], ["Mo", 9.629, 10.2, 10.749], ["Mo", 5.173, 10.2, 10.749], ["Mo", 5.263, 3.299, 10.861], ["Mo", 0.807, 3.299, 10.861], ["Mo", 7.336, 12.384, 11.211], ["Mo", 2.88, 12.384, 11.211], ["Mo", 3.029, 5.47, 11.321], ["Mo", 7.484, 5.47, 11.321], ["Mo", 9.598, 14.594, 11.537], ["Mo", 5.142, 14.594, 11.537], ["Mo", 5.232, 7.684, 11.856], ["Mo", 9.687, 7.684, 11.856], ["Mo", 5.21, 0.858, 11.936], ["Mo", 0.755, 0.858, 11.936], ["Mo", 7.429, 9.872, 12.312], ["Mo", 2.973, 9.872, 12.312], ["Mo", 7.455, 3.032, 12.356], ["Mo", 2.999, 3.032, 12.356], ["Mo", 5.176, 12.076, 12.711], ["Mo", 9.632, 12.076, 12.711], ["Mo", 0.77, 5.211, 12.832], ["Mo", 5.226, 5.211, 12.832], ["Mo", 2.961, 14.269, 13.126], ["Mo", 7.417, 14.269, 13.126], ["Mo", 2.986, 7.38, 13.359], ["Mo", 7.442, 7.38, 13.359], ["Mo", 2.98, 0.54, 13.515], ["Mo", 7.436, 0.54, 13.515], ["Mo", 9.655, 9.572, 13.815], ["Mo", 5.199, 9.572, 13.815], ["Mo", 0.76, 2.719, 13.938], ["Mo", 5.216, 2.719, 13.938], ["Mo", 7.416, 11.759, 14.248], ["Mo", 2.961, 11.759, 14.248], ["Mo", 7.441, 4.895, 14.408], ["Mo", 2.985, 4.895, 14.408], ["Mo", 9.653, 13.958, 14.623], ["Mo", 5.197, 13.958, 14.623], ["Mo", 5.207, 7.077, 14.912], ["Mo", 9.663, 7.077, 14.912], ["Mo", 5.205, 0.231, 15.045], ["Mo", 0.749, 0.231, 15.045], ["Mo", 7.43, 9.257, 15.391], ["Mo", 2.974, 9.257, 15.391]], "upper_crystal": {"fills_the_heights_above_A": 15.423, "vectors_A": [[-4.4558, 0.0, 0.0], [2.228, -15.9106, 0.0], [0.0, -6.8634, 0.2206]], "atoms_A": [["Mo", 2.976, 2.405, 15.533]]}}, "run_times": ["search for the boundary's low forms, on the learned potentials NEP89, PET-MAD-XS and PET-MAD, 3 runs: 4,499 to 4,523 s each on 32 vCPUs (AMD EPYC).", "anneals by molecular dynamics, and relaxations with a learned potential, and not DFT (282 atoms): 395 s on one shared H100.", "r²SCAN relaxation of a form of the boundary, in our DFT code, 9 runs (282 atoms): 19 to 24 s each on one H100.", "r²SCAN single points of the grains' perfect crystals, in our DFT code (1 atoms): 9 s on one H200.", "r²SCAN relaxation of the clean boundary, in our DFT code (274 atoms): 12 s on one H200.", "relaxations of the guest in the perfect crystal's holes, on the learned potential PET-MAD (145 atoms): 44 s on 32 vCPUs (AMD EPYC).", "r²SCAN relaxation of the guest in the perfect crystal, in our DFT code, 2 runs (144 to 145 atoms): 14 to 24 s each on one H200.", "r²SCAN single point of the perfect supercell, in our DFT code, 2 runs (144 atoms): 8 to 79 s each on one H200.", "r²SCAN single point of the guest in the perfect crystal, in our DFT code (145 atoms): 89 s on one H200.", "PBEsol relaxation of the bulk, in our DFT code (1 atoms): 7 s on 16 vCPUs (AMD EPYC).", "PBEsol single point of the guest in the perfect crystal, in our DFT code (145 atoms): 55 s on one H200.", "PBEsol single point of the perfect supercell, in our DFT code (144 atoms): 38 s on one H200.", "RPBE relaxation of the bulk, in our DFT code (1 atoms): 9 s on 16 vCPUs (AMD EPYC).", "RPBE single point of the guest in the perfect crystal, in our DFT code (145 atoms): 60 s on one H100.", "RPBE single point of the perfect supercell, in our DFT code (144 atoms): 38 s on one H200.", "r²SCAN single point of the bicrystal with its guests, in our DFT code (282 atoms): 156 s on one H100.", "r²SCAN single points of the grains' perfect crystals, in our DFT code (1 atoms): 15 s on one H100.", "PBEsol single point of the bicrystal with its guests, in our DFT code (282 atoms): 84 s on one H100.", "PBEsol single points of the grains' perfect crystals, in our DFT code (1 atoms): 26 s on one H200.", "RPBE single point of the bicrystal with its guests, in our DFT code (282 atoms): 86 s on one H100.", "RPBE single points of the grains' perfect crystals, in our DFT code (1 atoms): 10 s on one H200.", "r²SCAN single point of the bicrystal, in our DFT code (274 atoms): 152 s on one H200.", "PBEsol single point of the bicrystal, in our DFT code (274 atoms): 77 s on one H200.", "RPBE single point of the bicrystal, in our DFT code (274 atoms): 82 s on one H200.", "r²SCAN transmission in our DFT code (414 atoms): 901 s on one H100.", "PBEsol transmission in our DFT code (414 atoms): 805 s on one H100.", "LAK transmission in our DFT code (414 atoms): 1,016 s on one H100.", "r²SCAN transmission in our DFT code (410 atoms): 498 s on one H200.", "PBEsol transmission in our DFT code (410 atoms): 430 s on one H200.", "LAK transmission in our DFT code (410 atoms): 513 s on one H200.", "r²SCAN relaxation of the boundary with its guests taken out again, in our DFT code (274 atoms): 532 s on 32 vCPUs (AMD EPYC)."]}